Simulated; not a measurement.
{"material": "amorphous MgO on InAs", "family": "amorphous insulators on silicon, germanium and other cubic channels", "design": {"channel": "InAs", "host": "Mg", "guest": null, "share": 0.5, "nitrogen": 0}, "what": "one periodic stack of amorphous MgO and InAs(001), with two interfaces", "formula": "In48Mg98As40O110", "method": "A stack is periodic, with two abrupt interfaces on InAs(001), and has no native oxide, interlayer, hydrogen or fixed charge. Both of the channel's faces end in In. The insulator has just enough extra anions to take the electrons of the faces' cut bonds. The insulator was melted and quenched between the faces by the learned potential PET-MAD, with every mass set to 25 u, under restraints that keep the channel whole, its back bonds free of anions, the anions apart and the film unpolarised. Then r²SCAN relaxed it for up to about eight steps at one k-point, with the channel's inner planes held, and lined up the two sides by the potentials at their atoms. The insulator's edges are medians over 6 cells of the glass alone, which PET-MAD quenched and r²SCAN relaxed. They are from PBE0 with 1/ε∞ of exact exchange, in one snapshot of PET-MAD's zero-point and 300 K vibrations. The channel's edges are HSE06's at r²SCAN's lattice, with the valence edge raised as spin–orbit coupling raises r²SCAN's. The code is our DFT code, but for the channel's lattice and spin–orbit shift and the glass's ε∞, which are VASP's.", "check_against_measurements": {"summary": "This method failed its check, against internal photoemission from one group on 12 channels and photoemission from seven groups on silicon. Between channels, a change in the insulator's conduction edge over the channel's valence edge was 0.68 eV off (root mean square), where 0.5 was allowed and predicting no change gives 0.70. A change of insulator was 0.69 eV off for electrons, against 0.64, and 0.87 for holes, against 0.92. Without silica, both were about twice as far off as predicting no change. Against internal photoemission, the conduction edges of insulators other than silica lay 0.5 eV too low on silicon, on average, and 0.5 eV too high on germanium. Barriers for holes were 0.7 eV too high on average, and Al₂O₃'s and HfO₂'s on silicon 0.9 to 2.3 eV too high. Nine of the alloy channels weren't compared, SiGe among them. The channel's gap, which the barrier for electrons subtracts, is unchecked, as are the density, the permittivity and the bonds.", "properties": {}}, "caveats": ["The potential feels no long-range field, and it sets where the ions near the interface end up, and so the interface's dipole. Melting eight pairs again in r²SCAN moved their mean barriers by up to 0.7 eV, and the standard errors leave that out.", "A stack has a gap if r²SCAN gives it over 0.3 eV at its one k-point. The others are averaged in, and the mean is unsound if they are the majority.", "By our own rule, a cell is partly crystallised if its cations' strongest Bragg peak is over half a perfect crystal's. Glassy ones have 0.15 to 0.4 of it, and some lie between.", "The hybrid's gaps of these glasses can miss those of real films by about 2 eV either way. Silica's is 9.9 eV against a measured 8.9 (Afanas'ev and Stesmans, 2000)."], "this_stack": {"electron_barrier_ev": 2.672, "hole_barrier_ev": 2.752, "r2scan_gap_at_one_k_point_ev": 1.167}, "mean_of_all_stacks": {"electron_barrier_ev": 2.989, "hole_barrier_ev": 2.435, "percent_with_a_gap": 100.0}, "partly_crystallised": false, "strongest_bragg_peak_of_the_cations": 0.17, "mean_atom_of_the_channel_faces": {"bonds_to_insulator_anions": 2.25, "bonds_to_insulator_cations": 0.938, "bonds_along_the_face": 0.0, "share_with_under_four_bonds": 0.0}, "largest_force_left_ev_angstrom": 0.059, "quench_ps": 13.8, "structure_from_learned_potential": {"lattice_angstrom": [[12.219, 0.0, 0.0], [0.0, 12.219, 0.0], [0.0, 0.0, 34.077]], "sites_fractional": [["In", 0.978, 0.9885, 0.4369], ["In", 0.2769, 0.2737, 0.4389], ["In", 0.0289, 0.5312, 0.4575], ["In", 0.2353, 0.7479, 0.4517], ["In", 0.4966, 0.0147, 0.4494], ["In", 0.7293, 0.2308, 0.4642], ["In", 0.4971, 0.5018, 0.4504], ["In", 0.764, 0.7497, 0.4456], ["As", 0.1236, 0.3881, 0.4062], ["As", 0.383, 0.1262, 0.3972], ["As", 0.1304, 0.8763, 0.4017], ["As", 0.3719, 0.631, 0.407], ["As", 0.6356, 0.378, 0.4092], ["As", 0.8554, 0.137, 0.4048], ["As", 0.6249, 0.8776, 0.4071], ["As", 0.889, 0.6195, 0.4043], ["In", 0.9979, 0.2528, 0.3605], ["In", 0.2524, 0.0017, 0.3564], ["In", 0.0025, 0.7495, 0.3578], ["In", 0.2531, 0.5038, 0.3587], ["In", 0.513, 0.2611, 0.3587], ["In", 0.7463, 0.0005, 0.3586], ["In", 0.501, 0.7526, 0.3601], ["In", 0.7525, 0.499, 0.3602], ["As", 0.125, 0.125, 0.3137], ["As", 0.375, 0.375, 0.3137], ["As", 0.125, 0.625, 0.3137], ["As", 0.375, 0.875, 0.3137], ["As", 0.625, 0.125, 0.3137], ["As", 0.875, 0.375, 0.3137], ["As", 0.625, 0.625, 0.3137], ["As", 0.875, 0.875, 0.3137], ["In", 0.0, 0.0, 0.2689], ["In", 0.25, 0.25, 0.2689], ["In", 0.0, 0.5, 0.2689], ["In", 0.25, 0.75, 0.2689], ["In", 0.5, 0.0, 0.2689], ["In", 0.75, 0.25, 0.2689], ["In", 0.5, 0.5, 0.2689], ["In", 0.75, 0.75, 0.2689], ["As", 0.125, 0.375, 0.2241], ["As", 0.375, 0.125, 0.2241], ["As", 0.125, 0.875, 0.2241], ["As", 0.375, 0.625, 0.2241], ["As", 0.625, 0.375, 0.2241], ["As", 0.875, 0.125, 0.2241], ["As", 0.625, 0.875, 0.2241], ["As", 0.875, 0.625, 0.2241], ["In", 0.0, 0.25, 0.1793], ["In", 0.25, 0.0, 0.1793], ["In", 0.0, 0.75, 0.1793], ["In", 0.25, 0.5, 0.1793], ["In", 0.5, 0.25, 0.1793], ["In", 0.75, 0.0, 0.1793], ["In", 0.5, 0.75, 0.1793], ["In", 0.75, 0.5, 0.1793], ["As", 0.125, 0.125, 0.1345], ["As", 0.375, 0.375, 0.1345], ["As", 0.125, 0.625, 0.1345], ["As", 0.375, 0.875, 0.1345], ["As", 0.625, 0.125, 0.1345], ["As", 0.875, 0.375, 0.1345], ["As", 0.625, 0.625, 0.1345], ["As", 0.875, 0.875, 0.1345], ["In", 0.0025, 0.0003, 0.0866], ["In", 0.249, 0.2475, 0.0908], ["In", 0.9918, 0.509, 0.0883], ["In", 0.2466, 0.7536, 0.0882], ["In", 0.5014, 0.9981, 0.0897], ["In", 0.7491, 0.2513, 0.0919], ["In", 0.4947, 0.5067, 0.0915], ["In", 0.7532, 0.7488, 0.0873], ["As", 0.1203, 0.3746, 0.0472], ["As", 0.3901, 0.1402, 0.0471], ["As", 0.1387, 0.8863, 0.0369], ["As", 0.3637, 0.6155, 0.0442], ["As", 0.6288, 0.385, 0.0505], ["As", 0.8705, 0.1372, 0.0429], ["As", 0.6236, 0.872, 0.0421], ["As", 0.8664, 0.6241, 0.0364], ["In", 0.9745, 0.2876, 0.9985], ["In", 0.3083, 0.0027, 0.9975], ["In", 0.0104, 0.748, 0.9969], ["In", 0.262, 0.4606, 0.9973], ["In", 0.5154, 0.273, 0.9995], ["In", 0.7153, 0.0404, 0.0038], ["In", 0.4968, 0.7319, 0.0004], ["In", 0.7204, 0.4842, 0.9895], ["Mg", 0.7651, 0.1012, 0.6991], ["O", 0.6644, 0.9077, 0.6141], ["O", 0.4664, 0.4509, 0.8863], ["Mg", 0.4374, 0.0537, 0.5975], ["O", 0.3095, 0.7341, 0.8071], ["O", 0.9655, 0.5424, 0.894], ["O", 0.8181, 0.0875, 0.6442], ["Mg", 0.9657, 0.1336, 0.5322], ["O", 0.5804, 0.6065, 0.9667], ["Mg", 0.5388, 0.2304, 0.8375], ["Mg", 0.5038, 0.603, 0.5679], ["O", 0.4081, 0.2707, 0.8085], ["O", 0.7292, 0.5112, 0.8966], ["O", 0.1936, 0.235, 0.676], ["Mg", 0.5332, 0.4595, 0.6475], ["Mg", 0.0158, 0.4682, 0.774], ["O", 0.3022, 0.7828, 0.5042], ["Mg", 0.6666, 0.3132, 0.7027], ["Mg", 0.1162, 0.59, 0.6963], ["Mg", 0.0881, 0.744, 0.6212], ["Mg", 0.9525, 0.0385, 0.841], ["Mg", 0.3799, 0.4378, 0.5237], ["O", 0.5565, 0.0949, 0.8051], ["O", 0.8053, 0.5092, 0.564], ["Mg", 0.8824, 0.3946, 0.5339], ["Mg", 0.8367, 0.5923, 0.8571], ["O", 0.2298, 0.1332, 0.7666], ["Mg", 0.2171, 0.074, 0.8214], ["Mg", 0.6834, 0.5055, 0.519], ["O", 0.3638, 0.7486, 0.8916], ["O", 0.4212, 0.8783, 0.9715], ["O", 0.8423, 0.7088, 0.6255], ["O", 0.5258, 0.2043, 0.8943], ["Mg", 0.5277, 0.8817, 0.6458], ["Mg", 0.8096, 0.8736, 0.9178], ["Mg", 0.1713, 0.1029, 0.5029], ["O", 0.7239, 0.6431, 0.49], ["Mg", 0.8841, 0.6725, 0.6788], ["O", 0.7614, 0.7811, 0.7807], ["Mg", 0.2132, 0.0969, 0.6461], ["O", 0.0923, 0.6499, 0.9536], ["O", 0.4155, 0.1692, 0.7176], ["Mg", 0.9849, 0.7736, 0.5046], ["Mg", 0.7347, 0.7382, 0.5348], ["O", 0.0634, 0.592, 0.6016], ["Mg", 0.4476, 0.2351, 0.4973], ["Mg", 0.6318, 0.7048, 0.8062], ["Mg", 0.4732, 0.7091, 0.6983], ["O", 0.2144, 0.5044, 0.6605], ["O", 0.7028, 0.29, 0.6031], ["O", 0.0279, 0.1845, 0.9544], ["Mg", 0.8214, 0.2503, 0.6406], ["Mg", 0.6482, 0.1299, 0.9233], ["O", 0.2427, 0.5218, 0.8669], ["Mg", 0.3889, 0.6041, 0.861], ["Mg", 0.5895, 0.9411, 0.7712], ["Mg", 0.8366, 0.9613, 0.5142], ["O", 0.8893, 0.8632, 0.4704], ["Mg", 0.4851, 0.1904, 0.6673], ["O", 0.651, 0.3447, 0.843], ["Mg", 0.2433, 0.6779, 0.5416], ["Mg", 0.84, 0.4617, 0.6999], ["O", 0.8892, 0.4169, 0.9662], ["O", 0.3779, 0.3395, 0.9651], ["O", 0.9513, 0.9747, 0.5549], ["O", 0.1921, 0.8682, 0.7513], ["O", 0.5659, 0.4724, 0.5924], ["Mg", 0.0504, 0.2487, 0.595], ["O", 0.7387, 0.3489, 0.51], ["O", 0.0021, 0.8842, 0.6292], ["Mg", 0.5315, 0.3006, 0.5886], ["O", 0.0807, 0.1461, 0.8305], ["O", 0.3191, 0.3975, 0.7372], ["Mg", 0.1757, 0.2299, 0.9426], ["Mg", 0.6905, 0.7509, 0.6267], ["Mg", 0.384, 0.2127, 0.9202], ["Mg", 0.9952, 0.7095, 0.9069], ["Mg", 0.6213, 0.341, 0.9028], ["Mg", 0.038, 0.2477, 0.6887], ["Mg", 0.721, 0.3987, 0.791], ["O", 0.1638, 0.3738, 0.5985], ["Mg", 0.0887, 0.5625, 0.8513], ["Mg", 0.1555, 0.0171, 0.7297], ["Mg", 0.35, 0.3849, 0.8472], ["Mg", 0.2282, 0.5306, 0.5993], ["O", 0.5768, 0.1559, 0.4773], ["O", 0.323, 0.6721, 0.7268], ["O", 0.8242, 0.2639, 0.7029], ["O", 0.5844, 0.129, 0.9774], ["O", 0.8924, 0.7476, 0.5487], ["O", 0.9107, 0.2575, 0.5626], ["Mg", 0.6211, 0.0504, 0.5223], ["Mg", 0.093, 0.2902, 0.8602], ["Mg", 0.3476, 0.9117, 0.918], ["Mg", 0.3373, 0.7865, 0.6084], ["Mg", 0.4116, 0.6437, 0.7751], ["O", 0.7244, 0.9959, 0.9437], ["Mg", 0.9716, 0.7649, 0.8267], ["O", 0.7314, 0.0062, 0.7481], ["Mg", 0.796, 0.2364, 0.8512], ["Mg", 0.4543, 0.3837, 0.7683], ["Mg", 0.2828, 0.3117, 0.6343], ["O", 0.6034, 0.3851, 0.9579], ["Mg", 0.5811, 0.868, 0.5651], ["Mg", 0.2551, 0.8201, 0.6946], ["Mg", 0.0551, 0.4562, 0.6371], ["O", 0.698, 0.8979, 0.5279], ["O", 0.5172, 0.5251, 0.5123], ["O", 0.9396, 0.2909, 0.8764], ["Mg", 0.11, 0.9614, 0.5786], ["O", 0.3205, 0.962, 0.8336], ["Mg", 0.7187, 0.1079, 0.7926], ["O", 0.8608, 0.445, 0.7596], ["O", 0.6138, 0.773, 0.6782], ["O", 0.9525, 0.0154, 0.8974], ["O", 0.7708, 0.6093, 0.7177], ["O", 0.1954, 0.8628, 0.9188], ["O", 0.9364, 0.91, 0.8066], ["O", 0.4469, 0.3285, 0.6424], ["O", 0.4905, 0.9544, 0.8972], ["Mg", 0.8831, 0.8594, 0.5916], ["O", 0.0114, 0.0299, 0.702], ["O", 0.2488, 0.9851, 0.6848], ["O", 0.5565, 0.6799, 0.7546], ["O", 0.0387, 0.3022, 0.7427], ["O", 0.1253, 0.3875, 0.8129], ["Mg", 0.333, 0.5186, 0.6982], ["O", 0.7809, 0.1153, 0.5126], ["Mg", 0.2406, 0.4685, 0.78], ["O", 0.3246, 0.16, 0.6119], ["Mg", 0.2791, 0.1899, 0.5573], ["O", 0.8514, 0.7638, 0.8692], ["Mg", 0.5749, 0.9201, 0.944], ["O", 0.2378, 0.0244, 0.5465], ["Mg", 0.2603, 0.4401, 0.915], ["O", 0.3898, 0.8089, 0.6633], ["O", 0.7585, 0.2417, 0.9098], ["O", 0.6065, 0.3975, 0.7487], ["Mg", 0.1985, 0.7106, 0.7634], ["O", 0.6524, 0.7991, 0.918], ["O", 0.2508, 0.286, 0.89], ["Mg", 0.5284, 0.8005, 0.8772], ["O", 0.6949, 0.4434, 0.6684], ["Mg", 0.0122, 0.8678, 0.687], ["O", 0.5923, 0.868, 0.825], ["O", 0.7196, 0.5588, 0.8134], ["Mg", 0.6613, 0.0708, 0.6254], ["Mg", 0.7162, 0.7595, 0.7223], ["Mg", 0.0573, 0.9371, 0.9271], ["Mg", 0.2424, 0.801, 0.8566], ["Mg", 0.3287, 0.8818, 0.7824], ["O", 0.133, 0.5667, 0.7549], ["O", 0.5796, 0.1188, 0.575], ["Mg", 0.9127, 0.1629, 0.9153], ["Mg", 0.3469, 0.9147, 0.532], ["Mg", 0.0261, 0.5034, 0.9469], ["O", 0.9711, 0.3155, 0.6425], ["O", 0.9554, 0.6037, 0.8117], ["Mg", 0.4202, 0.1278, 0.7719], ["O", 0.3031, 0.1727, 0.487], ["O", 0.3935, 0.3727, 0.469], ["O", 0.1167, 0.7447, 0.6797], ["Mg", 0.774, 0.884, 0.8307], ["O", 0.6387, 0.1776, 0.6772], ["O", 0.2864, 0.0986, 0.9455], ["O", 0.8781, 0.81, 0.7097], ["Mg", 0.8273, 0.6068, 0.773], ["O", 0.4855, 0.5513, 0.6885], ["O", 0.19, 0.8055, 0.583], ["Mg", 0.6202, 0.5438, 0.7202], ["O", 0.4807, 0.9716, 0.507], ["Mg", 0.1342, 0.3929, 0.5385], ["O", 0.9715, 0.5365, 0.681], ["Mg", 0.862, 0.9021, 0.7556], ["O", 0.4911, 0.0335, 0.6522], ["Mg", 0.4006, 0.0106, 0.6993], ["O", 0.7879, 0.0594, 0.8407], ["O", 0.1447, 0.3962, 0.9524], ["O", 0.3534, 0.6389, 0.5869], ["O", 0.4402, 0.9585, 0.7528], ["O", 0.9474, 0.8254, 0.9459], ["Mg", 0.7529, 0.2283, 0.5543], ["O", 0.3234, 0.5582, 0.9496], ["O", 0.126, 0.2273, 0.5392], ["O", 0.097, 0.7276, 0.8601], ["O", 0.4115, 0.2954, 0.5487], ["O", 0.2438, 0.5104, 0.5377], ["O", 0.0089, 0.4472, 0.5079], ["Mg", 0.8861, 0.2874, 0.753], ["Mg", 0.4732, 0.4837, 0.9456], ["O", 0.392, 0.5044, 0.8046], ["Mg", 0.7187, 0.4478, 0.6067], ["O", 0.0965, 0.678, 0.4817], ["Mg", 0.2435, 0.6968, 0.9313], ["Mg", 0.2803, 0.2489, 0.722], ["Mg", 0.6489, 0.6437, 0.9152], ["O", 0.6189, 0.712, 0.5749], ["O", 0.0844, 0.0985, 0.6134], ["O", 0.7895, 0.2469, 0.7934], ["O", 0.5541, 0.6521, 0.8583], ["O", 0.4328, 0.8961, 0.5841], ["Mg", 0.854, 0.4009, 0.9082], ["O", 0.0294, 0.0701, 0.4848], ["Mg", 0.6081, 0.5023, 0.8523], ["Mg", 0.9106, 0.6189, 0.5825], ["Mg", 0.9662, 0.0374, 0.6428], ["Mg", 0.4876, 0.9912, 0.843], ["Mg", 0.1156, 0.2399, 0.7845]]}, "structure_after_r2scan": {"lattice_angstrom": [[12.219, 0.0, 0.0], [0.0, 12.219, 0.0], [0.0, 0.0, 34.077]], "sites_fractional": [["In", 0.9707, 0.9862, 0.4368], ["In", 0.2753, 0.279, 0.439], ["In", 0.0219, 0.5396, 0.464], ["In", 0.2306, 0.7465, 0.4533], ["In", 0.4935, 0.0165, 0.446], ["In", 0.7325, 0.2233, 0.4642], ["In", 0.4998, 0.5022, 0.4513], ["In", 0.7656, 0.7459, 0.4466], ["As", 0.1183, 0.3934, 0.409], ["As", 0.3793, 0.1316, 0.396], ["As", 0.1293, 0.8778, 0.4029], ["As", 0.3697, 0.6298, 0.4079], ["As", 0.6383, 0.3783, 0.4098], ["As", 0.8529, 0.136, 0.4035], ["As", 0.6245, 0.8745, 0.4075], ["As", 0.8912, 0.618, 0.4052], ["In", 0.9996, 0.2546, 0.3619], ["In", 0.2512, 0.0013, 0.3568], ["In", 0.0031, 0.7498, 0.3589], ["In", 0.2509, 0.5021, 0.3601], ["In", 0.515, 0.2635, 0.3592], ["In", 0.7436, 0.9973, 0.3588], ["In", 0.4989, 0.7506, 0.3608], ["In", 0.7529, 0.4996, 0.3608], ["As", 0.125, 0.125, 0.3137], ["As", 0.375, 0.375, 0.3137], ["As", 0.125, 0.625, 0.3137], ["As", 0.375, 0.875, 0.3137], ["As", 0.625, 0.125, 0.3137], ["As", 0.875, 0.375, 0.3137], ["As", 0.625, 0.625, 0.3137], ["As", 0.875, 0.875, 0.3137], ["In", 0.0, 0.0, 0.2689], ["In", 0.25, 0.25, 0.2689], ["In", 0.0, 0.5, 0.2689], ["In", 0.25, 0.75, 0.2689], ["In", 0.5, 0.0, 0.2689], ["In", 0.75, 0.25, 0.2689], ["In", 0.5, 0.5, 0.2689], ["In", 0.75, 0.75, 0.2689], ["As", 0.125, 0.375, 0.2241], ["As", 0.375, 0.125, 0.2241], ["As", 0.125, 0.875, 0.2241], ["As", 0.375, 0.625, 0.2241], ["As", 0.625, 0.375, 0.2241], ["As", 0.875, 0.125, 0.2241], ["As", 0.625, 0.875, 0.2241], ["As", 0.875, 0.625, 0.2241], ["In", 0.0, 0.25, 0.1793], ["In", 0.25, 0.0, 0.1793], ["In", 0.0, 0.75, 0.1793], ["In", 0.25, 0.5, 0.1793], ["In", 0.5, 0.25, 0.1793], ["In", 0.75, 0.0, 0.1793], ["In", 0.5, 0.75, 0.1793], ["In", 0.75, 0.5, 0.1793], ["As", 0.125, 0.125, 0.1345], ["As", 0.375, 0.375, 0.1345], ["As", 0.125, 0.625, 0.1345], ["As", 0.375, 0.875, 0.1345], ["As", 0.625, 0.125, 0.1345], ["As", 0.875, 0.375, 0.1345], ["As", 0.625, 0.625, 0.1345], ["As", 0.875, 0.875, 0.1345], ["In", 0.0043, 0.9988, 0.0863], ["In", 0.2502, 0.2463, 0.0902], ["In", 0.9924, 0.5088, 0.0878], ["In", 0.2473, 0.7532, 0.0876], ["In", 0.5024, 0.9967, 0.0891], ["In", 0.7506, 0.2498, 0.0915], ["In", 0.4961, 0.5056, 0.0908], ["In", 0.7553, 0.7468, 0.0869], ["As", 0.1226, 0.3755, 0.047], ["As", 0.3922, 0.1392, 0.0464], ["As", 0.141, 0.887, 0.0363], ["As", 0.3646, 0.6144, 0.0436], ["As", 0.6317, 0.3845, 0.0502], ["As", 0.8724, 0.135, 0.0425], ["As", 0.6252, 0.8697, 0.0415], ["As", 0.8669, 0.6213, 0.0354], ["In", 0.9754, 0.2876, 0.9992], ["In", 0.3109, 0.0015, 0.9961], ["In", 0.0127, 0.7472, 0.9967], ["In", 0.2655, 0.4582, 0.9963], ["In", 0.5202, 0.2694, 0.9988], ["In", 0.7184, 0.0375, 0.0029], ["In", 0.5, 0.7276, 0.9996], ["In", 0.7217, 0.4794, 0.988], ["Mg", 0.7808, 0.1024, 0.6994], ["O", 0.6653, 0.9013, 0.6164], ["O", 0.4703, 0.4479, 0.8858], ["Mg", 0.4425, 0.0503, 0.5978], ["O", 0.3176, 0.7292, 0.8086], ["O", 0.9687, 0.5416, 0.8948], ["O", 0.8251, 0.0848, 0.6432], ["Mg", 0.9587, 0.1232, 0.5324], ["O", 0.5818, 0.5996, 0.9667], ["Mg", 0.543, 0.2277, 0.8369], ["Mg", 0.5017, 0.5971, 0.5684], ["O", 0.4114, 0.2668, 0.8083], ["O", 0.7317, 0.5058, 0.8971], ["O", 0.1944, 0.2281, 0.6743], ["Mg", 0.5278, 0.4508, 0.6491], ["Mg", 0.0194, 0.468, 0.7764], ["O", 0.3053, 0.7764, 0.5045], ["Mg", 0.6763, 0.3067, 0.7013], ["Mg", 0.1135, 0.5871, 0.6976], ["Mg", 0.0923, 0.7371, 0.6217], ["Mg", 0.9574, 0.0372, 0.8405], ["Mg", 0.3814, 0.4312, 0.5233], ["O", 0.5614, 0.0918, 0.8046], ["O", 0.8012, 0.4989, 0.5649], ["Mg", 0.8784, 0.3786, 0.538], ["Mg", 0.8396, 0.5889, 0.8575], ["O", 0.2313, 0.1269, 0.7663], ["Mg", 0.2189, 0.068, 0.8208], ["Mg", 0.6848, 0.4953, 0.5189], ["O", 0.368, 0.7461, 0.8922], ["O", 0.4253, 0.8767, 0.9717], ["O", 0.8386, 0.6981, 0.6251], ["O", 0.5295, 0.2002, 0.8936], ["Mg", 0.5328, 0.8789, 0.6505], ["Mg", 0.8057, 0.8595, 0.9193], ["Mg", 0.1632, 0.1042, 0.5003], ["O", 0.7183, 0.6351, 0.489], ["Mg", 0.8773, 0.6619, 0.6787], ["O", 0.7684, 0.7739, 0.7818], ["Mg", 0.2134, 0.0885, 0.6454], ["O", 0.0956, 0.6489, 0.9543], ["O", 0.4145, 0.1656, 0.7184], ["Mg", 0.9881, 0.7973, 0.5118], ["Mg", 0.7277, 0.7281, 0.5348], ["O", 0.0649, 0.5883, 0.5994], ["Mg", 0.4476, 0.2288, 0.4959], ["Mg", 0.6371, 0.7014, 0.8068], ["Mg", 0.4736, 0.7026, 0.6989], ["O", 0.2119, 0.5063, 0.6609], ["O", 0.6994, 0.2858, 0.6033], ["O", 0.0312, 0.1876, 0.9554], ["Mg", 0.8399, 0.2424, 0.6292], ["Mg", 0.6531, 0.1242, 0.9221], ["O", 0.2459, 0.5221, 0.8662], ["Mg", 0.3917, 0.6032, 0.8606], ["Mg", 0.5929, 0.9424, 0.7712], ["Mg", 0.8252, 0.951, 0.5141], ["O", 0.8857, 0.8617, 0.4703], ["Mg", 0.4934, 0.1849, 0.6707], ["O", 0.6562, 0.3401, 0.8428], ["Mg", 0.2397, 0.6739, 0.5416], ["Mg", 0.843, 0.4533, 0.7008], ["O", 0.8909, 0.4169, 0.9667], ["O", 0.3816, 0.3382, 0.9652], ["O", 0.9584, 0.9484, 0.5486], ["O", 0.1979, 0.8631, 0.7533], ["O", 0.5591, 0.4664, 0.5939], ["Mg", 0.0583, 0.2396, 0.5948], ["O", 0.7381, 0.3369, 0.5108], ["O", 0.9993, 0.8737, 0.6295], ["Mg", 0.5299, 0.2982, 0.5892], ["O", 0.0854, 0.1447, 0.8299], ["O", 0.318, 0.3919, 0.7374], ["Mg", 0.1795, 0.2308, 0.9432], ["Mg", 0.688, 0.7414, 0.628], ["Mg", 0.3877, 0.2122, 0.9199], ["Mg", 0.9982, 0.7078, 0.907], ["Mg", 0.6275, 0.3366, 0.9026], ["Mg", 0.0422, 0.2631, 0.6875], ["Mg", 0.726, 0.394, 0.7909], ["O", 0.1728, 0.3695, 0.5977], ["Mg", 0.0919, 0.5626, 0.852], ["Mg", 0.1516, 0.0075, 0.7311], ["Mg", 0.3553, 0.382, 0.847], ["Mg", 0.2338, 0.5258, 0.5995], ["O", 0.5783, 0.1524, 0.4751], ["O", 0.3267, 0.67, 0.728], ["O", 0.836, 0.267, 0.7018], ["O", 0.5891, 0.1256, 0.9764], ["O", 0.8836, 0.738, 0.5482], ["O", 0.9004, 0.2378, 0.5678], ["Mg", 0.6133, 0.0409, 0.5204], ["Mg", 0.0976, 0.2871, 0.8602], ["Mg", 0.3537, 0.9051, 0.9178], ["Mg", 0.3397, 0.7848, 0.608], ["Mg", 0.4181, 0.6394, 0.7756], ["O", 0.7277, 0.989, 0.9434], ["Mg", 0.9729, 0.7627, 0.8269], ["O", 0.7387, 0.0029, 0.7485], ["Mg", 0.8011, 0.233, 0.8514], ["Mg", 0.4567, 0.378, 0.7672], ["Mg", 0.2872, 0.2976, 0.6319], ["O", 0.6062, 0.3793, 0.9573], ["Mg", 0.5819, 0.8617, 0.5685], ["Mg", 0.2582, 0.8143, 0.6958], ["Mg", 0.06, 0.4571, 0.6359], ["O", 0.6862, 0.8881, 0.5266], ["O", 0.5192, 0.5187, 0.5132], ["O", 0.9445, 0.2906, 0.8763], ["Mg", 0.1112, 0.9533, 0.5774], ["O", 0.3261, 0.96, 0.8339], ["Mg", 0.7249, 0.105, 0.7927], ["O", 0.8671, 0.4412, 0.7605], ["O", 0.6155, 0.7638, 0.6795], ["O", 0.9703, 0.0211, 0.8964], ["O", 0.7709, 0.5998, 0.7185], ["O", 0.201, 0.8598, 0.9212], ["O", 0.9407, 0.9078, 0.8062], ["O", 0.448, 0.3153, 0.6425], ["O", 0.4961, 0.9507, 0.8975], ["Mg", 0.8814, 0.8435, 0.5932], ["O", 0.0013, 0.0067, 0.7063], ["O", 0.2456, 0.9799, 0.6855], ["O", 0.5619, 0.6761, 0.7548], ["O", 0.0469, 0.3, 0.7424], ["O", 0.1292, 0.3847, 0.8132], ["Mg", 0.3292, 0.5155, 0.6994], ["O", 0.7787, 0.1045, 0.5124], ["Mg", 0.2437, 0.465, 0.7807], ["O", 0.3198, 0.1482, 0.6082], ["Mg", 0.2781, 0.1807, 0.554], ["O", 0.8534, 0.7608, 0.8699], ["Mg", 0.577, 0.9163, 0.945], ["O", 0.2272, 0.017, 0.5418], ["Mg", 0.2627, 0.4401, 0.914], ["O", 0.3925, 0.8052, 0.6634], ["O", 0.7637, 0.2371, 0.9101], ["O", 0.6108, 0.3892, 0.7482], ["Mg", 0.2044, 0.7066, 0.7654], ["O", 0.6513, 0.7913, 0.9198], ["O", 0.255, 0.2856, 0.8899], ["Mg", 0.5326, 0.7975, 0.8771], ["O", 0.6908, 0.4414, 0.6688], ["Mg", 0.0101, 0.8517, 0.6875], ["O", 0.5965, 0.8658, 0.8249], ["O", 0.7235, 0.5537, 0.8139], ["Mg", 0.6655, 0.0654, 0.628], ["Mg", 0.7151, 0.7498, 0.7248], ["Mg", 0.062, 0.9338, 0.9275], ["Mg", 0.2465, 0.7973, 0.8571], ["Mg", 0.3355, 0.8769, 0.7834], ["O", 0.1365, 0.5646, 0.7557], ["O", 0.5885, 0.1106, 0.5741], ["Mg", 0.9203, 0.1626, 0.9153], ["Mg", 0.3441, 0.913, 0.5305], ["Mg", 0.0291, 0.5026, 0.9478], ["O", 0.9803, 0.3164, 0.6393], ["O", 0.9594, 0.6005, 0.8125], ["Mg", 0.4217, 0.1247, 0.7725], ["O", 0.296, 0.1775, 0.4869], ["O", 0.3984, 0.3699, 0.468], ["O", 0.1216, 0.7391, 0.6799], ["Mg", 0.7788, 0.8826, 0.8297], ["O", 0.6448, 0.1658, 0.6805], ["O", 0.2897, 0.1012, 0.946], ["O", 0.877, 0.7965, 0.7101], ["Mg", 0.8307, 0.6032, 0.7736], ["O", 0.4824, 0.544, 0.6898], ["O", 0.1904, 0.8022, 0.5831], ["Mg", 0.6219, 0.535, 0.7192], ["O", 0.4679, 0.9813, 0.5034], ["Mg", 0.1351, 0.39, 0.539], ["O", 0.9718, 0.5306, 0.6804], ["Mg", 0.8708, 0.9004, 0.7537], ["O", 0.4907, 0.0306, 0.6527], ["Mg", 0.3968, 0.0086, 0.7002], ["O", 0.7916, 0.0565, 0.8414], ["O", 0.1488, 0.397, 0.952], ["O", 0.3522, 0.6358, 0.5866], ["O", 0.4435, 0.9542, 0.7525], ["O", 0.9493, 0.8234, 0.9456], ["Mg", 0.7372, 0.2111, 0.555], ["O", 0.3272, 0.5564, 0.9492], ["O", 0.1192, 0.2235, 0.5395], ["O", 0.0999, 0.7277, 0.8605], ["O", 0.4144, 0.2873, 0.5478], ["O", 0.2449, 0.5063, 0.5354], ["O", 0.0023, 0.4411, 0.5111], ["Mg", 0.8942, 0.2847, 0.7533], ["Mg", 0.4753, 0.4777, 0.9453], ["O", 0.3968, 0.4996, 0.8039], ["Mg", 0.7124, 0.4438, 0.6084], ["O", 0.0917, 0.6866, 0.4863], ["Mg", 0.2476, 0.6959, 0.9328], ["Mg", 0.2786, 0.2438, 0.7213], ["Mg", 0.6467, 0.6363, 0.9146], ["O", 0.6166, 0.7053, 0.5764], ["O", 0.0823, 0.0865, 0.6133], ["O", 0.7972, 0.2426, 0.7933], ["O", 0.5583, 0.6486, 0.8584], ["O", 0.4311, 0.8957, 0.5816], ["Mg", 0.8593, 0.3987, 0.9084], ["O", 0.0209, 0.079, 0.482], ["Mg", 0.6104, 0.4974, 0.8516], ["Mg", 0.9088, 0.6099, 0.5815], ["Mg", 0.9698, 0.0256, 0.646], ["Mg", 0.494, 0.9899, 0.8436], ["Mg", 0.1223, 0.2382, 0.7847]]}, "definitions": "The barrier for holes is the channel's valence edge less the insulator's, and that for electrons is the insulator's conduction edge less the channel's. By our own rule, the glass's valence edge passes over one filled level for every 20 anions, which in oxides usually puts it 0.2 to 0.7 eV under the highest, and with nitrogen can put it further. Its conduction edge passes over up to as many empty levels that are spread over fewer than ten atoms.", "run_times": ["r²SCAN and HSE06 on the channel's crystal in our DFT code (8 atoms): 52 s on 16 vCPUs (AMD EPYC).", "melt, quench and vibrations of the glass with PET-MAD, 6 runs (132 atoms): 2,167 to 2,276 s each on 4 vCPUs (AMD EPYC).", "r²SCAN relaxation of the glass in our DFT code, 6 runs (132 atoms): 111 to 925 s each on 16 vCPUs (AMD EPYC, Intel Xeon).", "levels of the glass in our DFT code, once with HSE06 and twice with dielectric-dependent PBE0, 6 runs (132 atoms): 323 to 548 s each on 16 vCPUs (AMD EPYC).", "melt and quench of the insulator on the channel with PET-MAD, 10 runs (296 atoms): 781 to 3,601 s each on 16 vCPUs (AMD EPYC, Intel Xeon).", "r²SCAN relaxation of the stack in our DFT code, 10 runs (296 atoms): 312 to 749 s each on 16 vCPUs (AMD EPYC, Intel Xeon)."]}